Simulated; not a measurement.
{"material": "amorphous Zr₀.₉Sr₀.₁O₁.₉ on monolayer MoTe₂", "family": "amorphous insulators on monolayer channels", "design": {"channel": "MoTe2", "host": "Zr", "guest": "Sr", "share": 0.1, "nitrogen": 0}, "what": "one cell of amorphous Zr₀.₉Sr₀.₁O₁.₉", "formula": "Sr3Zr31O65", "method": "Quenched from the melt with the learned potential PET-MAD, which also gave the vibrations, and relaxed with its cell in r²SCAN (our DFT code). The gap with vibrations is from one snapshot, so its difference from the gap at rest is noisy. A gap is at Γ. It passes over one filled level for every 20 anions, and up to as many empty ones that are spread over fewer than ten atoms. The optical permittivity is from r²SCAN in VASP.", "check_against_measurements": {"summary": "This method failed its check, against 20 barriers for holes by photoemission on MoS₂ and WS₂ of one or more layers. A change of insulator was 1.31 eV off (root mean square), where 0.5 was allowed and predicting no change gives 1.28. The values were 1.0 eV off, and the worst, one each of TiO₂ and ZnO, 2.5 eV. Three changes of channel on silica were 0.95 eV off, against 0.57. Six conduction edges by internal photoemission were from 0.4 eV too low to 1.4 eV too high. These figures are from before hydrogen was tethered to the anions in the melt. The channel's gap, which the barrier for electrons subtracts, is unchecked, as are the density, the permittivity and the bonds.", "properties": {}}, "caveats": ["By our own rule, a cell is partly crystallised if its cations' strongest Bragg peak is over half a perfect crystal's. Glassy ones have 0.15 to 0.4 of it, and some lie between.", "The hybrid's gaps of these glasses can miss those of real films by about 2 eV either way. Silica's is 9.9 eV against a measured 8.9 (Afanas'ev and Stesmans, 2000)."], "quench_ps": 13.8, "partly_crystallised": false, "density_g_cm3": 5.038, "optical_permittivity_zz": 4.15, "gap_ev": {"r2scan": 4.381, "hse06": 5.45, "dielectric_dependent_pbe0": 6.129, "dielectric_dependent_pbe0_with_vibrations": 5.853}, "cations": {"Sr": {"anions_around": 6.333, "median_bond_angstrom": 2.605}, "Zr": {"anions_around": 6.161, "median_bond_angstrom": 2.1}}, "largest_force_left_ev_angstrom": 0.014, "structure_from_learned_potential": {"lattice_angstrom": [[11.098, 0.0, 0.0], [0.0, 11.098, 0.0], [0.0, 0.0, 11.098]], "sites_fractional": [["O", 0.9248, 0.8723, 0.0709], ["Zr", 0.6841, 0.9924, 0.4302], ["Zr", 0.934, 0.2843, 0.5552], ["Zr", 0.4922, 0.0481, 0.9937], ["O", 0.5943, 0.1261, 0.3504], ["O", 0.5916, 0.0258, 0.8293], ["O", 0.0063, 0.4416, 0.2517], ["Zr", 0.9091, 0.9913, 0.6563], ["Zr", 0.0282, 0.0542, 0.3864], ["Zr", 0.9299, 0.2725, 0.8741], ["O", 0.0067, 0.6802, 0.3706], ["O", 0.5659, 0.8733, 0.511], ["Zr", 0.593, 0.705, 0.4194], ["Zr", 0.3476, 0.2993, 0.0924], ["O", 0.0906, 0.1807, 0.8452], ["O", 0.3214, 0.2482, 0.2653], ["O", 0.9436, 0.3755, 0.0322], ["O", 0.6608, 0.8492, 0.9961], ["Zr", 0.1055, 0.7572, 0.496], ["O", 0.7346, 0.4665, 0.2986], ["Zr", 0.581, 0.5159, 0.1521], ["Sr", 0.8114, 0.6511, 0.9888], ["O", 0.8681, 0.1932, 0.7045], ["O", 0.0192, 0.6392, 0.0608], ["O", 0.757, 0.6548, 0.4638], ["O", 0.0034, 0.246, 0.3886], ["O", 0.2697, 0.9997, 0.7065], ["O", 0.281, 0.5905, 0.4389], ["O", 0.2126, 0.7497, 0.2295], ["Zr", 0.0956, 0.4791, 0.0768], ["O", 0.9355, 0.139, 0.0216], ["O", 0.2511, 0.4852, 0.1822], ["Zr", 0.4123, 0.9545, 0.5875], ["O", 0.7653, 0.2456, 0.4956], ["O", 0.3272, 0.4688, 0.6622], ["O", 0.3006, 0.2294, 0.5303], ["O", 0.6966, 0.448, 0.03], ["Zr", 0.6694, 0.3095, 0.3566], ["O", 0.5055, 0.2303, 0.997], ["O", 0.862, 0.9733, 0.8268], ["O", 0.6844, 0.6671, 0.1672], ["O", 0.3645, 0.0118, 0.4153], ["Zr", 0.6735, 0.2674, 0.0577], ["O", 0.0428, 0.103, 0.5749], ["O", 0.4323, 0.4513, 0.0316], ["O", 0.8687, 0.9928, 0.422], ["Zr", 0.3045, 0.9077, 0.2741], ["O", 0.3353, 0.2474, 0.7701], ["O", 0.109, 0.3353, 0.6292], ["Sr", 0.7215, 0.5423, 0.6605], ["O", 0.605, 0.3265, 0.7073], ["O", 0.1954, 0.9588, 0.1391], ["Zr", 0.5885, 0.8078, 0.8233], ["O", 0.2425, 0.7347, 0.9878], ["O", 0.6667, 0.0734, 0.0716], ["O", 0.2005, 0.4844, 0.9186], ["O", 0.5088, 0.5638, 0.322], ["O", 0.1528, 0.2838, 0.0846], ["O", 0.7853, 0.2417, 0.2144], ["Zr", 0.8171, 0.9915, 0.9962], ["O", 0.4383, 0.8186, 0.706], ["O", 0.048, 0.1071, 0.2134], ["O", 0.7346, 0.0122, 0.6138], ["O", 0.7488, 0.2252, 0.8912], ["O", 0.5118, 0.3328, 0.4614], ["Zr", 0.4369, 0.3207, 0.6419], ["Zr", 0.3375, 0.6219, 0.2727], ["Zr", 0.1337, 0.0958, 0.0294], ["Zr", 0.1384, 0.4867, 0.7371], ["O", 0.2745, 0.6705, 0.7798], ["Zr", 0.8811, 0.5546, 0.3699], ["Zr", 0.4217, 0.1848, 0.3957], ["O", 0.1292, 0.9307, 0.9236], ["Zr", 0.1028, 0.8062, 0.0779], ["O", 0.453, 0.6654, 0.1079], ["Zr", 0.2723, 0.8519, 0.8341], ["O", 0.5533, 0.3303, 0.2014], ["Zr", 0.6701, 0.1545, 0.7234], ["O", 0.1412, 0.9186, 0.3847], ["O", 0.5284, 0.625, 0.5701], ["Zr", 0.3624, 0.5987, 0.9471], ["O", 0.1193, 0.6128, 0.6154], ["O", 0.9666, 0.4348, 0.793], ["O", 0.5122, 0.6483, 0.8653], ["O", 0.4514, 0.962, 0.1575], ["O", 0.5068, 0.1179, 0.6035], ["O", 0.4173, 0.892, 0.9242], ["Zr", 0.3534, 0.6491, 0.6107], ["O", 0.7327, 0.7199, 0.7826], ["O", 0.905, 0.4598, 0.5184], ["O", 0.3131, 0.129, 0.0131], ["Zr", 0.5705, 0.8126, 0.1551], ["Zr", 0.1971, 0.1724, 0.6929], ["Sr", 0.1833, 0.3925, 0.4068], ["O", 0.9987, 0.8476, 0.6058], ["O", 0.4381, 0.7826, 0.3111], ["O", 0.6672, 0.8601, 0.3049], ["O", 0.2841, 0.806, 0.5385], ["Zr", 0.9608, 0.2676, 0.1912]]}, "structure_after_r2scan": {"lattice_angstrom": [[10.862, -0.132, -0.079], [-0.132, 11.199, -0.044], [-0.079, -0.044, 11.194]], "sites_fractional": [["O", 0.9226, 0.8687, 0.062], ["Zr", 0.6866, 0.0071, 0.435], ["Zr", 0.9338, 0.2763, 0.5488], ["Zr", 0.492, 0.0487, 0.9956], ["O", 0.5838, 0.127, 0.3429], ["O", 0.5937, 0.0253, 0.8319], ["O", 0.0044, 0.4375, 0.2528], ["Zr", 0.9111, 0.9875, 0.6543], ["Zr", 0.0318, 0.0492, 0.3867], ["Zr", 0.9332, 0.2734, 0.8708], ["O", 0.0071, 0.6756, 0.3674], ["O", 0.566, 0.8804, 0.5104], ["Zr", 0.5976, 0.713, 0.4229], ["Zr", 0.3559, 0.2983, 0.0999], ["O", 0.0938, 0.1795, 0.8457], ["O", 0.318, 0.248, 0.2718], ["O", 0.9397, 0.3704, 0.0324], ["O", 0.6595, 0.8521, 0.9987], ["Zr", 0.101, 0.7553, 0.4985], ["O", 0.7273, 0.4645, 0.2914], ["Zr", 0.5819, 0.5187, 0.1576], ["Sr", 0.8086, 0.6557, 0.9888], ["O", 0.8666, 0.1977, 0.7003], ["O", 0.0182, 0.6354, 0.0635], ["O", 0.7614, 0.6519, 0.4597], ["O", 0.0148, 0.241, 0.3872], ["O", 0.2702, 0.0017, 0.708], ["O", 0.2813, 0.5986, 0.4408], ["O", 0.2133, 0.7507, 0.225], ["Zr", 0.0927, 0.4762, 0.0779], ["O", 0.9367, 0.1393, 0.0192], ["O", 0.2506, 0.4864, 0.1867], ["Zr", 0.4113, 0.9531, 0.588], ["O", 0.769, 0.2098, 0.474], ["O", 0.3287, 0.4709, 0.6584], ["O", 0.2983, 0.2331, 0.5349], ["O", 0.6938, 0.4548, 0.0319], ["Zr", 0.6691, 0.304, 0.3524], ["O", 0.5084, 0.2322, 0.9941], ["O", 0.8635, 0.9827, 0.8242], ["O", 0.6898, 0.6716, 0.1719], ["O", 0.3567, 0.0106, 0.4186], ["Zr", 0.6787, 0.2749, 0.0535], ["O", 0.0456, 0.1006, 0.5757], ["O", 0.4301, 0.4526, 0.0335], ["O", 0.8732, 0.983, 0.4347], ["Zr", 0.3057, 0.9076, 0.2719], ["O", 0.3455, 0.2496, 0.7692], ["O", 0.1039, 0.3342, 0.6342], ["Sr", 0.7343, 0.5483, 0.6586], ["O", 0.6153, 0.3281, 0.7001], ["O", 0.1932, 0.9586, 0.1395], ["Zr", 0.589, 0.8109, 0.8247], ["O", 0.241, 0.7358, 0.9834], ["O", 0.6694, 0.0787, 0.0683], ["O", 0.1963, 0.4857, 0.9205], ["O", 0.51, 0.5704, 0.3257], ["O", 0.1508, 0.2808, 0.0895], ["O", 0.7861, 0.2453, 0.2109], ["Zr", 0.8153, 0.991, 0.9917], ["O", 0.438, 0.8186, 0.7064], ["O", 0.0387, 0.0957, 0.2137], ["O", 0.7319, 0.0112, 0.6187], ["O", 0.7493, 0.2304, 0.8888], ["O", 0.517, 0.332, 0.4609], ["Zr", 0.4413, 0.3267, 0.6412], ["Zr", 0.3366, 0.6253, 0.2746], ["Zr", 0.1322, 0.0918, 0.0295], ["Zr", 0.1358, 0.4909, 0.7369], ["O", 0.2676, 0.6652, 0.777], ["Zr", 0.8802, 0.5487, 0.3623], ["Zr", 0.4162, 0.1831, 0.4019], ["O", 0.1289, 0.9298, 0.9225], ["Zr", 0.1019, 0.8041, 0.0753], ["O", 0.4529, 0.6664, 0.1116], ["Zr", 0.2673, 0.8494, 0.8297], ["O", 0.5481, 0.3308, 0.1987], ["Zr", 0.6699, 0.1532, 0.7249], ["O", 0.1374, 0.9109, 0.3833], ["O", 0.5344, 0.633, 0.5729], ["Zr", 0.3606, 0.5996, 0.9511], ["O", 0.1067, 0.6061, 0.6096], ["O", 0.9626, 0.4394, 0.7955], ["O", 0.5094, 0.6529, 0.8672], ["O", 0.452, 0.9585, 0.1546], ["O", 0.5082, 0.119, 0.601], ["O", 0.4135, 0.8963, 0.92], ["Zr", 0.3565, 0.6505, 0.6126], ["O", 0.735, 0.7258, 0.7841], ["O", 0.888, 0.443, 0.5058], ["O", 0.3143, 0.1302, 0.021], ["Zr", 0.5761, 0.8156, 0.1614], ["Zr", 0.2001, 0.172, 0.6958], ["Sr", 0.1875, 0.3961, 0.4115], ["O", 0.9995, 0.8419, 0.6148], ["O", 0.4414, 0.7867, 0.3124], ["O", 0.672, 0.8707, 0.3091], ["O", 0.2796, 0.8061, 0.5467], ["Zr", 0.9676, 0.2608, 0.1911]]}, "run_times": ["r²SCAN and HSE06 on the channel in our DFT code, 2 runs (3 to 12 atoms): 17 to 235 s each on 16 vCPUs (AMD EPYC, Intel Xeon).", "melt, quench and vibrations of the glass with PET-MAD, 6 runs (99 atoms): 1,407 to 3,397 s each on 4 vCPUs (AMD EPYC).", "r²SCAN relaxation of the glass in our DFT code, 6 runs (99 atoms): 95 to 653 s each on 16 vCPUs (AMD EPYC, Intel Xeon).", "levels of the glass in our DFT code, once with HSE06 and twice with dielectric-dependent PBE0, 6 runs (99 atoms): 239 to 383 s each on 16 vCPUs (AMD EPYC, Intel Xeon).", "melt and quench of the film with PET-MAD, 16 runs (148 atoms): 1,326 to 3,164 s each on 4 vCPUs (AMD EPYC, Intel Xeon).", "relaxation of the sheet on the film with PET-MAD and D3, 16 runs (184 atoms): 489 to 826 s each on 4 vCPUs (AMD EPYC).", "r²SCAN+rVV10 relaxation of the stack in our DFT code, 16 runs (184 atoms): 128 to 544 s each on 16 vCPUs (AMD EPYC, Intel Xeon)."]}